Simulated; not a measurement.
{"step": "Al(dmap)I2* → AlI2* + dmap*", "abbreviations": {"dmap": "1-dimethylamino-2-propoxide, C5H12NO"}, "face": "η₂-CuAl(001)", "about": "Part of a network of reactions for the thermal atomic layer deposition of CuAl on itself. The slab was cut from the crystal at rev-vdW-DF2's lattice (a = 12.064, b = 4.085, c = 6.914 Å), and is 11.3 Å thick, with its lowest 70% of atoms held and Al and Cu outermost. That cell is monoclinic, with β = 124.9°. In rev-vdW-DF2 it had the lowest surface energy of 43 endings of 6 low-index faces that aren't polar, each in its smallest cell, at chemical potentials midway between those of the film's equilibria with its two neighbouring solids. In rev-vdW-DF2's tests of this slab with Cl, CO and an adatom, a finer k-mesh than the energies' moved an energy of adsorption by up to 0.02 eV (1.6%), a wider cell (where the site was the same) by 0.01 eV (1.1%), and more held layers by 0.05 eV (3.6%), where the percentages are of those energies' mean size. The film is taken to be this form of the crystal, though it may grow in another, or be amorphous.", "method": "Plane-wave PAW DFT in our DFT code. rev-vdW-DF2 made the structures and vibrations, from starts that learned potentials proposed, and r²SCAN+rVV10, optB88-vdW and RPBE are single points on those structures. optB88-vdW is close kin to rev-vdW-DF2, so their agreement shows little, and RPBE has no dispersion, so it binds large fragments too weakly. A star marks what is adsorbed. Each fragment is alone in its cell on a clean face, where a film that grows is crowded and rough. Energies are electronic, with no zero-point energy unless they say so. The slab is Al72Cu66, with its lowest 96 atoms held, in a cell of 1.48 nm² by 30 Å, with a dipole correction. Its k-mesh is 2×2 shifted for structures and 3×3 shifted for energies, which are extrapolated from a Gaussian smearing of 0.2 eV. Each energy had a search for lower electronic states. rev-vdW-DF2's also tested for a magnet, and the other methods have spin only where it found one. Wavenumbers are with the slab held still, so by the reduced mass the stretch of a bond to one of its atoms is too low, by up to about half where that atom is much the lighter. Reactants and products are each at their lowest found, and apart, from runs that aren't among those timed here. Free molecules and solids were relaxed in rev-vdW-DF2 too, in cells and meshes of their own, and each method has one cutoff for them and the slab. Atoms count as bonded within 1.22 times the sum of their covalent radii plus 0.1 Å, and hollows of different stacking aren't told apart.", "search": "The learned potential PET-MAD began 32 scans, and refined the lowest, which it also tried at 24 other places. Another learned potential climbed from 32 copies of the lowest tops. DFT tried 3 of the lowest paths, and a lower one may exist. Moves between sites and conformers are taken to be faster than the step. One calculator jumped between all these structures, which is the likely cause of any warning on its trajectory's energy.", "known_errors": ["Against 15 barriers of small molecules on Ru, Rh, Ir and NiAl, derived from measurements (three are those of functionals that match molecular beams, one of them RPBE), the mean absolute error was 0.41 eV (46% of the mean size) in rev-vdW-DF2, 0.50 (55%) in r²SCAN+rVV10, 0.35 (39%) in optB88-vdW and 0.16 (18%) in RPBE. On average rev-vdW-DF2 put the 7 from the gas 0.56 eV (77%) too low, the 5 splittings on the surface 0.29 eV (31%) too low and the 3 recombinations 0.28 eV (22%) too high. In rev-vdW-DF2, 29 differences between them of over 0.2 eV (0.87 on average) were 58% off, and 86% had the right sign. So rev-vdW-DF2 missed our pass mark (0.2 eV and 25%, with differences under 50% off and 85% right in sign). RPBE met it. Trends between faces are barely tested. No measured case had a halogen, a precursor or a large ligand, or was on Mo or a silicide.", "In all 26 whole reactions that were checked against tabulated enthalpies (of metal halides, carbonyls and RuO₄), all four methods put the way from the gaseous precursor to the film too far uphill, by a mean 1.6 to 1.9 eV a molecule (47% to 57% of the mean size). Their spread doesn't show this error, and how it's shared among the steps is unknown.", "A random 162 steps were searched again on PET-MAD alone, about three times as hard and from another seed. In rev-vdW-DF2 its top was over 0.1 eV lower (about 14% of a typical barrier) in 24, and that much higher in 11. Only 10 of the lower ones were converged saddles that lead to the products, and those were at most 0.5 eV lower.", "As a test of the program alone, VASP made r²SCAN+rVV10 single points on the same structures for 1099 steps of smaller fragments without spin. Its barriers differed from our DFT code's by a mean 0.004 eV (0.6% of their mean size), and by at most 0.03."], "outcome": "The top is a saddle that was converged on DFT's forces, with a negative curvature along its mode. DFT relaxations from its two sides gave the structures before and after it. Those could stop at 0.05 eV/Å, so either may be a shelf and no true minimum.", "top_above_the_reactants_eV": {"rev-vdW-DF2": 0.83, "r²SCAN+rVV10": 0.99, "optB88-vdW": 0.81, "RPBE": 0.71, "range": "0.28 eV, 34% of their mean size (0.18 eV without RPBE)"}, "top_above_the_free_molecule_eV": {"rev-vdW-DF2": -1.58, "r²SCAN+rVV10": -1.6, "optB88-vdW": -1.76, "RPBE": -0.01, "range": "1.75 eV, 141% of their mean size (0.18 eV without RPBE)", "signs": "too near zero to tell"}, "reaction_energy_eV": {"rev-vdW-DF2": 0.37, "r²SCAN+rVV10": 0.6, "optB88-vdW": 0.39, "RPBE": 0.32, "range": "0.28 eV, 67% of their mean size (0.23 eV without RPBE)", "signs": "agree"}, "rates": {"about": "By transition-state theory, at kT/h over the highest in free energy of the top and the two sides, with no tunnelling, diffusion or count of equivalent paths. Where two fragments meet, a constant is per site, and is to be multiplied by both coverages. The adsorbate's atoms vibrate harmonically on a rigid slab, with imaginary modes and those under 50 cm⁻¹ raised to that, which understates the entropy of what is loosely bound.", "°C": [200, 300, 400], "forward": {"rev-vdW-DF2_zero_point_change_to_the_top_eV": -0.03, "rev-vdW-DF2_prefactor_over_the_top_at_300_°C_per_s": "1.8e+13", "log10_rate_constant_per_s": {"rev-vdW-DF2": [4.7, 6.3, 7.3], "r²SCAN+rVV10": [3.1, 4.9, 6.2], "optB88-vdW": [5.0, 6.5, 7.5], "RPBE": [6.1, 7.4, 8.3], "range": [3.0, 2.5, 2.1], "range_without_RPBE": [1.9, 1.6, 1.3]}}, "backward": {"rev-vdW-DF2_zero_point_change_to_the_top_eV": 0.0, "rev-vdW-DF2_prefactor_over_the_top_at_300_°C_per_s": "2.7e+12", "log10_rate_constant_per_s": {"rev-vdW-DF2": [7.6, 8.4, 9.0], "r²SCAN+rVV10": [8.3, 9.0, 9.6], "optB88-vdW": [8.0, 8.8, 9.3], "RPBE": [8.3, 9.0, 9.5], "range": [0.7, 0.6, 0.6], "range_without_RPBE": [0.7, 0.6, 0.6]}}, "from_the_gas": {"about": "Of an ideal gas that is trapped at every collision, and then either leaves or takes this step, on 15 sites a nm².", "collisions_per_site_and_s_at_10_Pa": [4100.0, 3700.0, 3500.0], "log10_chance_per_collision": {"rev-vdW-DF2": [0.0, 0.0, 0.0], "r²SCAN+rVV10": [0.0, 0.0, 0.0], "optB88-vdW": [0.0, 0.0, 0.0], "RPBE": [-6.1, -6.0, -5.9], "range": [6.1, 6.0, 5.9], "range_without_RPBE": [0.0, 0.0, 0.0]}}}, "in_rev-vdW-DF2": {"apart": {"Al(dmap)I2*": "Al to 2 Al and 1 Cu; O to 1 Al; N to 1 Al; I to 1 Al", "AlI2*": "Al to 3 Al and 2 Cu; I to 1 Al (×2)", "dmap*": "O to 2 Al; N to 1 Al"}, "along_the_path": {"before": {"eV_against_the_top_on_the_structures_mesh": -0.61, "parting_Al1–O8_Å": 1.89, "bonded": "Al to 1 Al and 1 Cu; O to 1 Al; N to 1 Al; I to 1 Al"}, "top": {"eV_against_the_top_on_the_structures_mesh": 0.0, "parting_Al1–O8_Å": 3.29, "bonded": "Al to 2 Al and 1 Cu; O to 1 Al; N to 1 Al; I to 1 Al"}, "after": {"eV_against_the_top_on_the_structures_mesh": 0.0, "parting_Al1–O8_Å": 3.75, "bonded": "Al to 2 Al and 1 Cu; O to 1 Al; N to 1 Al; I to 1 Al"}}, "at_the_top": {"bonds_to_the_slab_Å": {"Al1–Cu(s)": [2.29], "Al1–Al(s)": [3.02, 3.08], "O8–Al(s)": [1.77], "N12–Al(s)": [2.16], "I21–Al(s)": [2.88]}, "own_bonds_Å": {"C2–C6": 1.53, "C6–O8": 1.41, "C6–C9": 1.55, "C9–N12": 1.5, "N12–C13": 1.49, "N12–C17": 1.49, "Al1–I21": 2.7, "Al1–I22": 2.55}, "bader_charge_e": -0.88, "bader_charges_e": {"Al1": 1.52, "C2": 0.02, "C6": 0.56, "O8": -1.35, "C9": 0.27, "N12": -1.11, "C13": 0.27, "C17": 0.27, "I21": -0.74, "I22": -0.72}, "work_function_eV": {"clean": 4.1, "with_it": 3.88}, "d_band_centre_of_the_bonded_atoms_when_clean_eV": -3.42, "largest_move_of_a_slab_atom_Å": 0.44, "wavenumbers_cm-1": "25i 15 27 36 52 58 67 69 87 98 132 165 199 201 214 245 255 293 307 320 350 374 386 414 469 547 635 776 839 882 938 971 990 1050 1076 1085 1120 1144 1167 1214 1268 1321 1325 1347 1364 1381 1405 1419 1422 1432 1434 1440 1446 1461 2788 2904 2920 2929 2942 2950 2993 3003 3013 3028 3035 3060", "structure_Å": "Al1 0.00 0.00 2.13; C2 0.97 3.16 4.29; H3 0.48 2.18 4.34; H4 2.05 3.01 4.46; H5 0.56 3.78 5.10; C6 0.70 3.80 2.92; H7 -0.41 3.83 2.80; O8 1.28 3.02 1.90; C9 1.10 5.29 2.84; H10 0.44 5.80 2.11; H11 0.91 5.75 3.82; N12 2.50 5.65 2.42; C13 3.52 4.76 3.05; H14 3.37 3.73 2.71; H15 3.43 4.82 4.15; H16 4.51 5.11 2.75; C17 2.74 7.03 2.91; H18 2.72 7.04 4.01; H19 1.97 7.70 2.52; H20 3.72 7.38 2.56; I21 2.49 -0.74 2.85; I22 -1.64 -0.19 4.07; Al(s) 1.99 -1.03 0.02; Cu(s) -0.11 0.43 -0.12; Al(s) -0.79 -1.97 -0.02; Al(s) 0.72 2.82 0.24; Al(s) 2.83 5.68 0.29"}}, "notes": ["Whatever has over nine atoms other than H is in a wider cell than the rest. Each energy is taken against its own cell's clean slab.", "No barrier was sought between the gas and its adsorbed state."], "run_times": ["a search for a fragment's poses with the learned potential PET-MAD (160 atoms): 2,255 s on 16 vCPUs (Intel Xeon).", "a search for a step's saddles with the learned potential PET-MAD (160 atoms): 3,541 s on 16 vCPUs (AMD EPYC).", "rev-vdW-DF2 search for a saddle and its ends in our DFT code, with the learned potential PET-MAD choosing the steps, 2 runs (160 atoms): 449 to 6,673 s each on 16 vCPUs (Intel Xeon).", "rev-vdW-DF2 relaxation of a slab in our DFT code (138 atoms): 83 s on 16 vCPUs (AMD EPYC).", "rev-vdW-DF2 single point on a slab in our DFT code, with a search for lower electronic states, 3 runs (138 to 160 atoms): 58 to 892 s each on 16 vCPUs (AMD EPYC, Intel Xeon).", "r²SCAN+rVV10 single point on a slab in our DFT code, with a search for lower electronic states, 2 runs (138 to 160 atoms): 311 to 595 s each on 16 vCPUs (AMD EPYC, Intel Xeon).", "optB88-vdW single point on a slab in our DFT code, with a search for lower electronic states, 2 runs (138 to 160 atoms): 124 to 238 s each on 16 vCPUs (AMD EPYC, Intel Xeon).", "RPBE single point on a slab in our DFT code, with a search for lower electronic states, 2 runs (138 to 160 atoms): 80 to 166 s each on 16 vCPUs (AMD EPYC, Intel Xeon).", "searches for saddles and their ends with a learned potential, and not DFT (160 atoms): 25 s on one shared H100.", "rev-vdW-DF2 force constants of an adsorbate by finite differences in our DFT code, 4 runs (160 atoms): 1,310 to 1,943 s each on 16 vCPUs (AMD EPYC, Intel Xeon)."]}